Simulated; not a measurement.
{"formula": "SrMgSn3", "space_group": "I-4m2", "property": "Mössbauer parameters", "of": {"nucleus": "119Sn"}, "method": {"name": "r²SCAN", "program": "dft", "known_error": "In our tests its isomer shifts missed 27 measured ones by 0.12 mm/s on average, and its splittings were typically a quarter off, and too large for tin(II)."}, "notes": ["The parameters are for atoms at rest. Velocities are for the γ ray of 23.87 keV. The splitting has the sign of eQVzz, for the excited level's tabulated quadrupole moment Q of −132 mb (Stone, IAEA, INDC(NDS)-0833, 2021). A site's number counts its element's sites in the structure's order.", "The isomer shift is against CaSnO₃ or SnO₂, from the density at the nucleus by a straight line that is fitted to the measured shifts of 27 sites. How well it ranks similar crystals hasn't been tested.", "Spin–orbit coupling is left out, which can move the gradients at and beside Sn. In our tests it moved some heavy elements' by next to nothing, and Bi's in Bi₂Se₃ by over half.", "The remaining notes are on the crystal's structure and ground state.", "r²SCAN puts grey tin, the reference for Sn, about 0.1 eV per atom too far below white tin, the metal (against the real difference in Mehl et al., arXiv:2010.07168). So a metal's formation energy can be about 0.1 eV too high for each Sn atom, as our fit to measured intermetallics also finds, with a wide scatter. That changes its energy above the hull only where elemental Sn is a competing phase."], "values": {"sites": {"Sn1": {"isomer_shift_mm_per_s": 2.49, "quadrupole_splitting_mm_per_s": -0.56, "Vzz_1e21_V_per_m2": 6.81, "asymmetry": 0, "Vzz_axis": "along c"}, "Sn2": {"isomer_shift_mm_per_s": 2.31, "quadrupole_splitting_mm_per_s": 1.68, "Vzz_1e21_V_per_m2": -19.4, "asymmetry": 0.51, "Vzz_axis": "at right angles to c"}}, "mean_isomer_shift_mm_per_s": 2.37}, "structure": {"cell": {"a": 4.622, "c": 13.95}, "sites": [["Sr", "2a", 0, 0, 0], ["Mg", "2c", 0, 0.5, 0.25], ["Sn", "2d", 0, 0.5, 0.75], ["Sn", "4e", 0, 0, 0.391]], "relaxed_in": "r²SCAN", "starting_structure": "a calculated one from the Alexandria database"}, "ground_state": {"method": "r²SCAN", "program": "dft", "energy_above_hull_meV_per_atom": 104, "magnetic_order": "none"}, "notes_on_the_results": {"notes": ["By Löwdin's projections, Sn1's valence shell holds 1.58 s and 2.80 p electrons, of which the p orbital along the axis of Vzz holds 0.82 electrons, and the two across it 0.99 each on average; Sn2's valence shell holds 1.51 s and 3.08 p electrons, of which the p orbital along the axis of Vzz holds 1.29 electrons, and the two across it 0.89 each on average. These counts move charge from anions to cations, so they compare only between sites with like neighbours, and to about 0.03 electron. In our tests such counts followed large changes of a gradient, but not always those of about 10%. In a few test crystals an s electron was worth about +3.6 mm/s of shift, and a p electron −0.4."]}, "run_times": {"this_property": ["r²SCAN single point with electric field gradients, 2 runs (5 atoms): 29 s (1,200 k-points) and 49 s (2,700 k-points) on 4 vCPUs (Intel Xeon).", "r²SCAN single point (5 atoms, 576 k-points): 13 s on 4 vCPUs (AMD EPYC).", "Together these used 6.1 vCPU-minutes."]}}